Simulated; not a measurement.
{"subject": "A step of wet etching: the W–O bond of WO₂(OH)–OWO₂OH, attacked in water by oxalic acid, with 3 further water molecules", "context": "The cluster is a free molecule that stands for one site of WO₃, as on the metal in an oxidising bath, with no lattice to hold it. A metal starts with at most four neighbours here, fewer than it has in many solids, and so may react far more easily than its film. Its levels include its uptake of water, which is taken to be fast, so they aren't like for like with a nonmetal's. It can take up only the case's own few waters, which it shares with any second metal, so it may still have too few. The etchant is met in oxalic acid. Clusters and etchants are crossed systematically, so this needn't be a workable etch, and one step's rate isn't a film's etch rate.", "cluster_smiles": "[O]=[W](=[O])([OH])[O:2][W:1](=[O])(=[O])[OH]", "etchant_smiles": "[OH:3]C(=O)C(O)=O", "numbered_atoms": "1 is the centre, 2 leaves it, and 3 or an atom like it attacks. Protons on N, O, S and halogens are free to move, so the names are of the starting forms.", "total_charge": 0, "method": {"search": "A learned potential (OrbMol-v2), with a correction for the solvent that we fitted to DFT, searched at random for the complexes, intermediates and saddles, with protons passing directly or by way of the other molecules. It kept only paths on which the named etchant breaks the named bond, though a water may bind the centre too, and which leave the cluster's other bonds whole. So an attack by another of the molecules, on another bond or on a capping group may be faster. It also left out structures with a further bridge to a metal, which can be much lower. Most of that search ran on a quicker network that we taught to copy the potential, which then refined the lowest. A second search tried more of the waters on each metal, and other ways of sharing them and their protons, at the minima and saddles of the likelier paths, and a third did so again at those that then seemed to decide the barrier. DFT converged those that seemed clearly lower, and ωB97M-V chose among them. B3LYP-D4 binds each of a metal's ligands about 10 kJ/mol more weakly than ωB97M-V. That, and its liking for H₃O⁺, were then allowed for in choosing those forms, the paths and the side wells. All structures are closed shells, so no path by way of radicals, or of the solid's own electrons and holes, was searched.", "structures_and_vibrations": "B3LYP-D4 in PySCF, in a C-PCM continuum of water with SMD's radii (but at least 2 Å for metals), then converged the lowest candidates, followed each saddle downhill to both its ends by relaxations in short steps, and gave the vibrations, by differences of its forces. Its basis is def2-SVP on H to F, and def2-TZVP on heavier atoms without the main groups' f functions, with diffuse functions on N, chalcogens and halogens. Every structure, vibration and energy here is from DFT or beyond. ", "energies": "Final energies are single points by PySCF, in the def2-TZVPD basis with density fitting, in SMD's continuum of water at 25 °C, with SMD18's radii for Br and I and at least 2 Å for each metal. Elements past Kr have def2's scalar-relativistic core potentials, and there is no other relativity, no spin–orbit coupling and no counterpoise correction. The second continuum is C-PCM, with 1.2 times the van der Waals radii (1.32 Å for H, and at least 2.4 Å for metals) and no surface tensions. The values in a vacuum are on the same structures. There most ions with two or more negative charges don't bind their last electrons, which only the basis holds in. CCSD(T) is a composite estimate of its basis limit in a vacuum, with ωB97M-V's solvation energy added: Hartree–Fock in quadruple zeta, MP2's correlation extrapolated from triple and quadruple zeta (both by PySCF), and Psi4's DLPNO-CCSD(T) less its local MP2 in triple zeta, with its normal cut-offs, but for a tight one on pairs and looser ones on triples. The bases are jun-cc-pV(n+d)Z for H, B to F and Al to Cl, cc-pwCVnZ for the d block, and aug-cc-pwCVnZ less its highest diffuse shell for the heavier p block, with core potentials from Cu on. The d block's outer cores and the heavier p block's d shells are correlated, and other cores are frozen. On 14 small reactions of ours, the local approximation was 0.014 eV (0.6% of their mean size) from canonical CCSD(T) on average, and at most 0.04 eV (3%), and bound every complex a little too weakly.", "charges_and_bond_orders": "Charges, Wiberg's bond orders (both in intrinsic atomic orbitals) and frontier levels are ωB97M-V's in SMD. Atoms are numbered by their lines in that point's own structure, and angles are in degrees.", "free_energies": "A free energy adds to each method's energy the zero-point and thermal terms of a rigid rotor and harmonic oscillator, with Grimme's free-rotor entropy for soft modes, at 1 mol/L. Each state is the lowest arrangement that was found for it, with no symmetry number or entropy of conformers, so values are for one bond. Changes of conformer and of hydrogen bonds, the moves of protons away from an intermediate's centre or within the reactants' and products' complexes, and a metal's uptake of water are all taken to be fast.", "barriers_and_rates": "The barrier is the largest rise in free energy along the path, from the separate reactants, their complex, or any intermediate that is reached before that rise's top. B3LYP-D4, with estimated thermal terms, judges which minima off the path are so reached. But where such a minimum seemed deep enough to raise the barrier, and its way in lay within about 30 kJ/mol of that top, ωB97M-V at 25 °C settles it for all methods. Every method's barrier is along the path that is lowest by ωB97M-V, which needn't be its own lowest. Rates are Eyring's, with no tunnelling or recrossing. The continuum is that of pure water at 25 °C at every temperature, which is a rough stand-in for a hot or concentrated bath, and its own entropy is counted in the energy. Bringing molecules together costs a gas's entropy here, so a barrier from the separate reactants probably grows too fast with temperature, by roughly 15 kJ/mol in 100 K, and these rates give no reliable activation energy."}, "known_errors": "These calculations missed their check against measurements, in every method. On 31 measured rates of molecules in water, ωB97M-V's barriers are 13 kJ/mol (17%) off on average, which is over a hundredfold in rate. It orders 49 of 53 clearly different pairs of molecules' rates rightly, but its differences are about as far off as the measured ones are large. Against 19 etch rates of Si, Ge and their compounds, each taken as one site's barrier, it's 27 kJ/mol (30%) off, and orders only 16 of 21 clear pairs rightly, so it doesn't predict selectivities. Its 22 activation energies are 30 kJ/mol (51%) too low on average. No molecule tested an oxidation, fluoride's attack on Si, or any bond of Si or Ge but Si–O, and nothing tested HfO₂, ZrO₂, a low-k film or any III–V compound but AlN. For metals, ωB97M-V's barriers are 15 kJ/mol (29%) too low on average for eight exchanges on dissolved Al and Ga. Against nine etch rates of metals' oxides they are 44 (54%) too low, and order only 8 of 14 clear pairs rightly. In our own tests, three new searches in place of the one, with an earlier and less thorough way of following them up, moved 102 barriers by 4 kJ/mol (6%) on average, 13 of them by over 10, and by at most 26. Converging and vibrating the structures again in a triple-zeta basis on every atom moved 21 smaller cases' barriers by 1.2 kJ/mol (1.4%) on average, and by at most 4. The forces leave out the grid's response. Adding it, on a finer grid, moved 34 structures' free energies by 0.3 kJ/mol on average (0.4% of a typical barrier), and by at most 3.", "separate_reactants": {"about": "The zero of every level is the cluster alone at 1 mol/L, and the etchant together with its waters at 1 mol/L, each in the continuum. Its metal has taken up no more water there, so the other levels include any that it then binds.", "cluster": {"centre": "W6", "centre's_charge": 2.16, "centre's_neighbours": [{"atoms": "W6–O5", "group": "O(W), which leaves", "length_ang": 1.892, "bond_order": 0.8, "charge": -0.81, "hydrogen_bonds_accepted": 0}, {"atoms": "W6–O7", "group": "OH", "length_ang": 1.877, "bond_order": 0.91, "charge": -0.78, "hydrogen_bonds_accepted": 0, "angle_from_the_leaving_atom": 113}, {"atoms": "W6–O8", "group": "O", "length_ang": 1.726, "bond_order": 1.68, "charge": -0.71, "hydrogen_bonds_accepted": 0, "angle_from_the_leaving_atom": 110}, {"atoms": "W6–O9", "group": "O", "length_ang": 1.725, "bond_order": 1.69, "charge": -0.71, "hydrogen_bonds_accepted": 0, "angle_from_the_leaving_atom": 109}], "highest_filled_eV": -11.31, "lowest_empty_eV": 0.129, "imaginary_modes_counted_as_real_per_cm": ["20i"]}, "etchant_with_its_waters": {"molecules": "C₂H₂O₄ + 3 H₂O", "highest_filled_eV": -10.812, "imaginary_modes_counted_as_real_per_cm": ["71i"]}}, "mechanism": "binding first: the metal takes a new group, beside its waters or in place of one, and the bond breaks afterwards", "lowest_path_found": [{"point": "the reactants' complex", "molecules": "W₂H₈O₁₀ + C₂H₂O₄", "free_energy_at_25_C_kJ_per_mol": {"ωB97M-V": -29.1, "PBE0-D3(BJ)": -19.3, "r²SCAN-D4": -34.8, "LC-ωPBE-D3(BJ)": -31.2, "ωB97M-V in C-PCM": -48.3}, "energy_without_thermal_terms_by_ωB97M-V_kJ_per_mol": -110.6, "centre": "W6", "centre's_charge": 2.13, "centre's_neighbours": [{"atoms": "W6–O5", "group": "O(W), which leaves", "length_ang": 1.856, "bond_order": 0.92, "charge": -0.81, "hydrogen_bonds_accepted": 0}, {"atoms": "W6–O7", "group": "O", "length_ang": 1.739, "bond_order": 1.63, "charge": -0.7, "hydrogen_bonds_accepted": 1, "angle_from_the_leaving_atom": 99}, {"atoms": "W6–O8", "group": "O", "length_ang": 1.753, "bond_order": 1.49, "charge": -0.74, "hydrogen_bonds_accepted": 1, "angle_from_the_leaving_atom": 113}, {"atoms": "W6–O9", "group": "OH", "length_ang": 1.901, "bond_order": 0.86, "charge": -0.79, "hydrogen_bonds_accepted": 0, "angle_from_the_leaving_atom": 123}, {"atoms": "W6–O17", "group": "OH₂", "length_ang": 2.383, "bond_order": 0.19, "charge": -0.73, "hydrogen_bonds_accepted": 0, "angle_from_the_leaving_atom": 76}]}, {"point": "saddle 1", "what": "Between the two ends of its descents, W6–O14 forms.", "unstable_mode_per_cm": "80i", "that_mode_mostly_changes": ["W6–O14"], "free_energy_at_25_C_kJ_per_mol": {"ωB97M-V": -17.7, "PBE0-D3(BJ)": -5.9, "r²SCAN-D4": -19.2, "LC-ωPBE-D3(BJ)": -19.2, "ωB97M-V in C-PCM": -41.3}, "energy_without_thermal_terms_by_ωB97M-V_kJ_per_mol": -94.7, "centre": "W6", "centre's_charge": 2.12, "centre's_neighbours": [{"atoms": "W6–O5", "group": "O(W), which leaves", "length_ang": 1.882, "bond_order": 0.83, "charge": -0.8, "hydrogen_bonds_accepted": 0}, {"atoms": "W6–O7", "group": "O", "length_ang": 1.73, "bond_order": 1.67, "charge": -0.71, "hydrogen_bonds_accepted": 0, "angle_from_the_leaving_atom": 106}, {"atoms": "W6–O8", "group": "O", "length_ang": 1.728, "bond_order": 1.65, "charge": -0.73, "hydrogen_bonds_accepted": 0, "angle_from_the_leaving_atom": 110}, {"atoms": "W6–O9", "group": "OH", "length_ang": 1.883, "bond_order": 0.9, "charge": -0.79, "hydrogen_bonds_accepted": 0, "angle_from_the_leaving_atom": 119}, {"atoms": "W6–O14", "group": "O(C)", "length_ang": 2.901, "bond_order": 0.05, "charge": -0.62, "hydrogen_bonds_accepted": 1, "angle_from_the_leaving_atom": 72}]}, {"point": "intermediate 1", "what": "an intermediate with the bond whole, and a new group other than water on the metal", "molecules": "W₂C₂H₆O₁₂ + 2 H₂O", "free_energy_at_25_C_kJ_per_mol": {"ωB97M-V": -36.2, "PBE0-D3(BJ)": -32.3, "r²SCAN-D4": -47.6, "LC-ωPBE-D3(BJ)": -39.6, "ωB97M-V in C-PCM": -68.4}, "energy_without_thermal_terms_by_ωB97M-V_kJ_per_mol": -114.7, "centre": "W6", "centre's_charge": 2.12, "centre's_neighbours": [{"atoms": "W6–O5", "group": "O(W), which leaves", "length_ang": 1.952, "bond_order": 0.69, "charge": -0.81, "hydrogen_bonds_accepted": 0}, {"atoms": "W6–O7", "group": "OH", "length_ang": 1.84, "bond_order": 1.09, "charge": -0.71, "hydrogen_bonds_accepted": 0, "angle_from_the_leaving_atom": 94}, {"atoms": "W6–O8", "group": "O", "length_ang": 1.711, "bond_order": 1.82, "charge": -0.59, "hydrogen_bonds_accepted": 0, "angle_from_the_leaving_atom": 102}, {"atoms": "W6–O9", "group": "OH", "length_ang": 1.884, "bond_order": 0.94, "charge": -0.77, "hydrogen_bonds_accepted": 0, "angle_from_the_leaving_atom": 152}, {"atoms": "W6–O12", "group": "O(C)", "length_ang": 2.333, "bond_order": 0.21, "charge": -0.64, "hydrogen_bonds_accepted": 0, "angle_from_the_leaving_atom": 73}, {"atoms": "W6–O18", "group": "OH₂", "length_ang": 2.162, "bond_order": 0.36, "charge": -0.71, "hydrogen_bonds_accepted": 0, "angle_from_the_leaving_atom": 79}], "imaginary_modes_counted_as_real_per_cm": ["11i"]}, {"point": "held point 1", "what": "No lower saddle was found for this part, in which W6–O12 forms. In its place this is the structure relaxed with W6–O12 held apart, from which DFT falls to the bonded side when it's let go.", "force_left_on_that_bond_eV_per_ang": 0.06, "free_energy_at_25_C_kJ_per_mol": {"ωB97M-V": -12.7, "PBE0-D3(BJ)": 1.4, "r²SCAN-D4": -15.0, "LC-ωPBE-D3(BJ)": -15.5, "ωB97M-V in C-PCM": -28.4}, "energy_without_thermal_terms_by_ωB97M-V_kJ_per_mol": -93.4, "centre": "W6", "centre's_charge": 2.09, "centre's_neighbours": [{"atoms": "W6–O5", "group": "O(W), which leaves", "length_ang": 1.944, "bond_order": 0.69, "charge": -0.8, "hydrogen_bonds_accepted": 0}, {"atoms": "W6–O7", "group": "O", "length_ang": 1.728, "bond_order": 1.69, "charge": -0.7, "hydrogen_bonds_accepted": 0, "angle_from_the_leaving_atom": 105}, {"atoms": "W6–O8", "group": "O", "length_ang": 1.748, "bond_order": 1.58, "charge": -0.72, "hydrogen_bonds_accepted": 1, "angle_from_the_leaving_atom": 94}, {"atoms": "W6–O9", "group": "OH", "length_ang": 1.926, "bond_order": 0.8, "charge": -0.83, "hydrogen_bonds_accepted": 0, "angle_from_the_leaving_atom": 144}, {"atoms": "W6–O12", "group": "O(C)", "length_ang": 3.658, "bond_order": 0, "charge": -0.55, "hydrogen_bonds_accepted": 1, "angle_from_the_leaving_atom": 78}, {"atoms": "W6–O15", "group": "O(C)", "length_ang": 2.138, "bond_order": 0.36, "charge": -0.63, "hydrogen_bonds_accepted": 0, "angle_from_the_leaving_atom": 78}]}, {"point": "intermediate 2", "what": "an intermediate with the bond whole, and a new group other than water on the metal", "molecules": "W₂C₂H₈O₁₃ + H₂O", "free_energy_at_25_C_kJ_per_mol": {"ωB97M-V": -61.9, "PBE0-D3(BJ)": -48.9, "r²SCAN-D4": -68.6, "LC-ωPBE-D3(BJ)": -66.3, "ωB97M-V in C-PCM": -93.7}, "energy_without_thermal_terms_by_ωB97M-V_kJ_per_mol": -148.3, "centre": "W6", "centre's_charge": 2.06, "centre's_neighbours": [{"atoms": "W6–O5", "group": "O(W), which leaves", "length_ang": 1.898, "bond_order": 0.78, "charge": -0.78, "hydrogen_bonds_accepted": 0}, {"atoms": "W6–O7", "group": "O", "length_ang": 1.746, "bond_order": 1.6, "charge": -0.71, "hydrogen_bonds_accepted": 1, "angle_from_the_leaving_atom": 101}, {"atoms": "W6–O8", "group": "O", "length_ang": 1.725, "bond_order": 1.73, "charge": -0.67, "hydrogen_bonds_accepted": 0, "angle_from_the_leaving_atom": 100}, {"atoms": "W6–O9", "group": "OH₂", "length_ang": 2.45, "bond_order": 0.16, "charge": -0.7, "hydrogen_bonds_accepted": 1, "angle_from_the_leaving_atom": 83}, {"atoms": "W6–O12", "group": "O(C)", "length_ang": 2.044, "bond_order": 0.52, "charge": -0.62, "hydrogen_bonds_accepted": 0, "angle_from_the_leaving_atom": 152}, {"atoms": "W6–O14", "group": "O(C)", "length_ang": 2.169, "bond_order": 0.34, "charge": -0.64, "hydrogen_bonds_accepted": 1, "angle_from_the_leaving_atom": 81}]}, {"point": "saddle 2", "what": "Between the two ends of its descents, W6–O5 breaks.", "unstable_mode_per_cm": "51i", "that_mode_mostly_changes": ["O5–W6"], "free_energy_at_25_C_kJ_per_mol": {"ωB97M-V": -24.9, "PBE0-D3(BJ)": -8.2, "r²SCAN-D4": -24.2, "LC-ωPBE-D3(BJ)": -26.5, "ωB97M-V in C-PCM": -47.6}, "energy_without_thermal_terms_by_ωB97M-V_kJ_per_mol": -108.7, "centre": "W6", "centre's_charge": 2.09, "centre's_neighbours": [{"atoms": "W6–O5", "group": "O(W), which leaves", "length_ang": 3.028, "bond_order": 0.04, "charge": -0.68, "hydrogen_bonds_accepted": 0}, {"atoms": "W6–O7", "group": "OH", "length_ang": 1.932, "bond_order": 0.76, "charge": -0.77, "hydrogen_bonds_accepted": 1, "angle_from_the_leaving_atom": 86}, {"atoms": "W6–O8", "group": "O", "length_ang": 1.737, "bond_order": 1.64, "charge": -0.69, "hydrogen_bonds_accepted": 1, "angle_from_the_leaving_atom": 75}, {"atoms": "W6–O9", "group": "O", "length_ang": 1.72, "bond_order": 1.74, "charge": -0.66, "hydrogen_bonds_accepted": 0, "angle_from_the_leaving_atom": 170}, {"atoms": "W6–O12", "group": "O(C)", "length_ang": 2.034, "bond_order": 0.54, "charge": -0.62, "hydrogen_bonds_accepted": 0, "angle_from_the_leaving_atom": 72}, {"atoms": "W6–O14", "group": "O(C)", "length_ang": 2.128, "bond_order": 0.39, "charge": -0.65, "hydrogen_bonds_accepted": 1, "angle_from_the_leaving_atom": 67}]}, {"point": "the products' complex", "molecules": "WC₂H₃O₈⁻ + WH₇O₆⁺", "free_energy_at_25_C_kJ_per_mol": {"ωB97M-V": -41.0, "PBE0-D3(BJ)": -23.4, "r²SCAN-D4": -44.4, "LC-ωPBE-D3(BJ)": -45.0, "ωB97M-V in C-PCM": -71.7}, "energy_without_thermal_terms_by_ωB97M-V_kJ_per_mol": -123.7, "centre": "W6", "centre's_charge": 2.08, "centre's_neighbours": [{"atoms": "W6–O5", "group": "OH(W), which leaves", "length_ang": 5.864, "bond_order": 0, "charge": -0.78, "hydrogen_bonds_accepted": 0}, {"atoms": "W6–O7", "group": "O", "length_ang": 1.742, "bond_order": 1.62, "charge": -0.67, "hydrogen_bonds_accepted": 1}, {"atoms": "W6–O8", "group": "O", "length_ang": 1.732, "bond_order": 1.69, "charge": -0.68, "hydrogen_bonds_accepted": 0}, {"atoms": "W6–O9", "group": "OH", "length_ang": 1.932, "bond_order": 0.76, "charge": -0.78, "hydrogen_bonds_accepted": 1}, {"atoms": "W6–O12", "group": "O(C)", "length_ang": 2.176, "bond_order": 0.33, "charge": -0.64, "hydrogen_bonds_accepted": 1}, {"atoms": "W6–O14", "group": "O(C)", "length_ang": 2.049, "bond_order": 0.52, "charge": -0.62, "hydrogen_bonds_accepted": 0}, {"atoms": "W6–O18", "group": "OH₂", "length_ang": 2.315, "bond_order": 0.23, "charge": -0.72, "hydrogen_bonds_accepted": 0}]}], "barrier": {"at_25_C_kJ_per_mol": {"ωB97M-V": 37.0, "PBE0-D3(BJ)": 40.7, "r²SCAN-D4": 44.4, "LC-ωPBE-D3(BJ)": 39.7, "ωB97M-V in C-PCM": 46.2}, "range_over_the_methods_kJ_per_mol": 9.2, "that_range_as_percent_of_ωB97M-V's_barrier": 25, "by_ωB97M-V_it_runs": "from intermediate 2 to saddle 2", "its_parts_by_ωB97M-V_kJ_per_mol": {"energy_in_a_vacuum": 37.8, "the_continuum": 1.8, "zero_point_energy": -1.8, "thermal_enthalpy": -0.3, "minus_T_times_entropy": -0.5}, "the_same_rise_by_the_structures'_B3LYP-D4_kJ_per_mol": 43.3}, "rates": [{"celsius": 25, "barrier_by_ωB97M-V_kJ_per_mol": 37.0, "log10_of_the_rate_per_second_with_1_mol_per_L_of_etchant": {"ωB97M-V": 6.3, "PBE0-D3(BJ)": 5.7, "r²SCAN-D4": 5.0, "LC-ωPBE-D3(BJ)": 5.8, "ωB97M-V in C-PCM": 4.7}}, {"celsius": 80, "barrier_by_ωB97M-V_kJ_per_mol": 37.2, "log10_of_the_rate_per_second_with_1_mol_per_L_of_etchant": {"ωB97M-V": 7.4, "PBE0-D3(BJ)": 6.8, "r²SCAN-D4": 6.3, "LC-ωPBE-D3(BJ)": 7.0, "ωB97M-V in C-PCM": 6.0}}], "another_path": {"mechanism": "binding first: the metal takes a new group, beside its waters or in place of one, and the bond breaks afterwards", "points": ["the reactants' complex", "saddle 1", "intermediate 1", "held point 1", "intermediate 2", {"point": "saddle 3", "what": "Between the two ends of its descents, H20 moves from O17 to O5.", "unstable_mode_per_cm": "419i", "that_mode_mostly_changes": ["O17–H20", "O5–H20"], "free_energy_at_25_C_kJ_per_mol": {"ωB97M-V": -26.0, "PBE0-D3(BJ)": -28.6, "r²SCAN-D4": -42.8, "LC-ωPBE-D3(BJ)": -31.8, "ωB97M-V in C-PCM": -42.2}, "energy_without_thermal_terms_by_ωB97M-V_kJ_per_mol": -91.6, "centre": "W6", "centre's_charge": 2.13, "centre's_neighbours": [{"atoms": "W6–O5", "group": "OH(W), which leaves", "length_ang": 2.348, "bond_order": 0.21, "charge": -0.82, "hydrogen_bonds_accepted": 0}, {"atoms": "W6–O7", "group": "OH", "length_ang": 1.874, "bond_order": 0.97, "charge": -0.72, "hydrogen_bonds_accepted": 0, "angle_from_the_leaving_atom": 83}, {"atoms": "W6–O8", "group": "O", "length_ang": 1.705, "bond_order": 1.87, "charge": -0.56, "hydrogen_bonds_accepted": 0, "angle_from_the_leaving_atom": 175}, {"atoms": "W6–O9", "group": "OH", "length_ang": 1.862, "bond_order": 1.01, "charge": -0.71, "hydrogen_bonds_accepted": 0, "angle_from_the_leaving_atom": 85}, {"atoms": "W6–O12", "group": "O(C)", "length_ang": 2.047, "bond_order": 0.52, "charge": -0.61, "hydrogen_bonds_accepted": 0, "angle_from_the_leaving_atom": 76}, {"atoms": "W6–O14", "group": "O(C)", "length_ang": 2.051, "bond_order": 0.52, "charge": -0.6, "hydrogen_bonds_accepted": 0, "angle_from_the_leaving_atom": 78}], "other_changing_bonds": [{"atoms": "O5–H20", "length_ang": 1.152, "bond_order": 0.47}, {"atoms": "O17–H20", "length_ang": 1.266, "bond_order": 0.36}]}, {"point": "intermediate 3", "what": "an intermediate with the bond whole, and a new group other than water on the metal", "molecules": "W₂C₂H₈O₁₃ + H₂O", "free_energy_at_25_C_kJ_per_mol": {"ωB97M-V": -49.2, "PBE0-D3(BJ)": -29.8, "r²SCAN-D4": -50.5, "LC-ωPBE-D3(BJ)": -52.0, "ωB97M-V in C-PCM": -78.0}, "energy_without_thermal_terms_by_ωB97M-V_kJ_per_mol": -130.5, "centre": "W6", "centre's_charge": 2.14, "centre's_neighbours": [{"atoms": "W6–O5", "group": "OH(W), which leaves", "length_ang": 2.278, "bond_order": 0.25, "charge": -0.84, "hydrogen_bonds_accepted": 0}, {"atoms": "W6–O7", "group": "OH", "length_ang": 1.882, "bond_order": 0.95, "charge": -0.73, "hydrogen_bonds_accepted": 0, "angle_from_the_leaving_atom": 83}, {"atoms": "W6–O8", "group": "O", "length_ang": 1.707, "bond_order": 1.87, "charge": -0.56, "hydrogen_bonds_accepted": 0, "angle_from_the_leaving_atom": 176}, {"atoms": "W6–O9", "group": "OH", "length_ang": 1.856, "bond_order": 1.03, "charge": -0.71, "hydrogen_bonds_accepted": 0, "angle_from_the_leaving_atom": 84}, {"atoms": "W6–O12", "group": "O(C)", "length_ang": 2.056, "bond_order": 0.5, "charge": -0.62, "hydrogen_bonds_accepted": 0, "angle_from_the_leaving_atom": 79}, {"atoms": "W6–O14", "group": "O(C)", "length_ang": 2.069, "bond_order": 0.49, "charge": -0.62, "hydrogen_bonds_accepted": 1, "angle_from_the_leaving_atom": 80}]}, {"point": "saddle 4", "what": "Between the two ends of its descents, W6–O5 breaks.", "unstable_mode_per_cm": "42i", "that_mode_mostly_changes": ["O5–W6"], "free_energy_at_25_C_kJ_per_mol": {"ωB97M-V": -18.3, "PBE0-D3(BJ)": -1.4, "r²SCAN-D4": -15.6, "LC-ωPBE-D3(BJ)": -18.9, "ωB97M-V in C-PCM": -37.0}, "energy_without_thermal_terms_by_ωB97M-V_kJ_per_mol": -105.7, "centre": "W6", "centre's_charge": 2.08, "centre's_neighbours": [{"atoms": "W6–O5", "group": "OH(W), which leaves", "length_ang": 2.963, "bond_order": 0.05, "charge": -0.78, "hydrogen_bonds_accepted": 0}, {"atoms": "W6–O7", "group": "O", "length_ang": 1.733, "bond_order": 1.68, "charge": -0.69, "hydrogen_bonds_accepted": 0, "angle_from_the_leaving_atom": 71}, {"atoms": "W6–O8", "group": "O", "length_ang": 1.722, "bond_order": 1.73, "charge": -0.67, "hydrogen_bonds_accepted": 0, "angle_from_the_leaving_atom": 175}, {"atoms": "W6–O9", "group": "OH", "length_ang": 1.931, "bond_order": 0.76, "charge": -0.78, "hydrogen_bonds_accepted": 1, "angle_from_the_leaving_atom": 82}, {"atoms": "W6–O12", "group": "O(C)", "length_ang": 2.041, "bond_order": 0.53, "charge": -0.62, "hydrogen_bonds_accepted": 0, "angle_from_the_leaving_atom": 78}, {"atoms": "W6–O14", "group": "O(C)", "length_ang": 2.125, "bond_order": 0.39, "charge": -0.65, "hydrogen_bonds_accepted": 1, "angle_from_the_leaving_atom": 71}]}, "the products' complex"], "barrier_at_25_C_kJ_per_mol": {"ωB97M-V": 43.6, "PBE0-D3(BJ)": 47.5, "r²SCAN-D4": 53.0, "LC-ωPBE-D3(BJ)": 47.3, "ωB97M-V in C-PCM": 56.7}}, "net_reaction": {"about": "That bond's reaction with the neutral reagent, between separate molecules in the continuum with no explicit water, each at 1 mol/L but for water, which is pure. Against eight measured equilibria, ωB97M-V's net reactions are 28 kJ/mol (109%) too favourable for the four in which HF replaces a borate's OH, and 6 (47%) off on average for the rest.", "smiles": "O=C(O)C(=O)O + [O]=[W](=[O])([OH])[O][W](=[O])(=[O])[OH] >> O=C(O)C(=O)[O][W](=[O])(=[O])[OH] + [O]=[W](=[O])([OH])[OH]", "free_energy_at_25_C_kJ_per_mol": {"ωB97M-V": 33.6, "PBE0-D3(BJ)": 34.6, "r²SCAN-D4": 33.9, "LC-ωPBE-D3(BJ)": 35.2, "CCSD(T)": 40.0, "ωB97M-V in C-PCM": 35.3}, "energy_without_thermal_terms_by_ωB97M-V_kJ_per_mol": 37.4}, "other_saddles_or_held_points": {"about": "These are the structures' own B3LYP-D4 energies, with no thermal terms, above the reactants' complex. None is on the paths above.", "list": [{"between": ["the reactants' complex", "intermediate 2"], "is_a_saddle": true, "energy_kJ_per_mol": 42.7, "changing_bonds_ang": ["O–H 1.45", "W–O 3.13", "O–H 1.05"]}]}, "starts_in_the_search": 6535, "series": ["MO₂(OH)–OMO₂OH, in which what changes is the element M", "WO₂(OH)–OWO₂OH with each etchant"], "structures_ang": {"the separate cluster": ["O -0.228 2.588 -0.839", "W -0.956 1.049 -1.123", "O -0.570 0.574 -2.736", "O -2.811 1.260 -0.918", "O -0.239 -0.227 0.076", "W 1.154 -0.671 1.278", "O 2.332 -1.953 0.576", "O 2.083 0.738 1.639", "O 0.449 -1.233 2.748", "H -3.438 0.774 -1.482", "H 2.223 -2.899 0.780"], "the reactants' complex": ["O 1.063 1.104 3.746", "W -0.067 1.058 2.192", "O -1.168 2.287 2.708", "O -0.938 -0.448 2.441", "O -0.400 1.142 0.262", "W 0.170 1.261 -1.501", "O 1.639 2.160 -1.259", "O 0.708 -0.270 -2.163", "O -0.649 2.421 -2.764", "O -1.434 -4.198 -1.519", "C -0.826 -3.147 -1.523", "O -0.393 -2.569 -2.617", "C -0.476 -2.447 -0.200", "O -1.504 -1.870 0.358", "O 0.665 -2.481 0.233", "O 1.489 2.589 1.510", "O -2.018 0.332 -1.666", "O 1.689 -0.278 1.474", "H 0.054 -1.673 -2.451", "H -1.487 2.173 -3.190", "H 1.820 0.496 3.758", "H -1.258 -1.376 1.218", "H 2.324 2.590 2.007", "H 1.727 2.586 0.555", "H -2.223 -0.103 -2.510", "H -2.154 -0.351 -0.984", "H 2.288 0.125 0.825", "H 1.358 -1.113 1.061"], "saddle 1": ["O -2.983 -1.039 1.116", "W -1.741 0.066 0.648", "O 0.120 1.371 0.612", "O -2.591 1.538 0.329", "O -1.358 -0.532 -1.131", "W -0.525 -0.272 -2.798", "O -1.798 0.073 -3.917", "O 0.475 1.135 -2.730", "O 0.434 -1.691 -3.581", "O 4.375 0.406 -2.126", "C 3.360 -0.433 -2.177", "O 3.180 -1.183 -3.117", "C 2.402 -0.376 -0.954", "O 1.489 -1.238 -0.947", "O 2.604 0.534 -0.124", "O -1.344 0.458 2.680", "O -3.301 0.518 4.308", "O -0.079 -1.338 1.081", "H 1.040 1.034 0.434", "H 1.407 -1.708 -3.407", "H 4.306 0.933 -1.301", "H 0.611 -1.336 0.333", "H -0.755 1.210 2.862", "H -2.140 0.482 3.335", "H -3.487 -0.365 4.668", "H -4.119 0.782 3.855", "H 0.024 2.205 0.125", "H 0.393 -1.233 1.923"], "intermediate 1": ["O -1.574 2.402 -0.219", "W -1.628 1.062 -1.326", "O -2.966 1.337 -2.382", "O -0.122 1.082 -2.456", "O -2.034 -0.542 -0.436", "W -1.206 -1.494 1.053", "O -1.647 -0.218 2.302", "O -2.377 -2.695 1.393", "O 0.286 -2.228 1.940", "O 2.159 -0.374 1.550", "C 1.551 0.241 0.659", "O 0.358 0.056 0.282", "C 2.361 1.348 -0.070", "O 3.498 1.652 0.514", "O 2.007 1.888 -1.100", "O 0.242 -1.676 -2.955", "O -0.662 2.132 2.376", "O -0.382 -2.576 -0.627", "H 0.725 1.369 -2.009", "H 1.119 -1.681 1.924", "H -0.932 2.404 1.469", "H 3.620 1.078 1.302", "H -1.235 0.724 2.387", "H -0.371 -1.972 -3.645", "H -1.139 2.724 2.978", "H 0.176 -0.698 -2.950", "H 0.354 -3.171 -0.408", "H -0.181 -2.174 -1.545"], "held point 1": ["O 2.119 -2.025 0.217", "W 0.783 -0.937 0.372", "O 0.517 -1.515 2.386", "O 1.520 0.596 0.700", "O 0.226 -0.725 -1.407", "W -1.345 -0.257 -2.453", "O -1.033 -0.886 -4.032", "O -2.366 -1.444 -1.675", "O -2.768 1.028 -2.636", "O 0.605 3.922 -0.086", "C -0.106 2.952 -0.618", "O -1.119 2.530 -0.095", "C 0.465 2.442 -1.977", "O 1.489 2.996 -2.375", "O -0.183 1.533 -2.583", "O 2.626 -1.962 3.746", "O -0.750 -2.622 0.239", "O -1.191 0.050 1.000", "H -2.009 -0.408 0.740", "H -2.528 1.907 -2.970", "H 1.367 4.107 -0.679", "H 2.971 -2.853 3.570", "H 3.336 -1.359 3.468", "H 1.369 -1.695 2.937", "H -1.158 -2.938 1.063", "H -0.098 -0.979 2.916", "H -1.484 -2.414 -0.386", "H -1.255 0.956 0.617"], "intermediate 2": ["O 2.079 -0.046 2.466", "W 0.670 -1.143 1.980", "O -0.300 -1.173 3.618", "O 1.372 -2.699 2.149", "O 0.906 -0.810 0.135", "W 0.739 -0.324 -1.692", "O 1.959 0.919 -1.813", "O 1.447 -1.705 -2.445", "O -0.487 1.579 -0.756", "O -2.276 0.192 -4.466", "C -1.607 -0.081 -3.490", "O -0.358 0.264 -3.313", "C -2.173 -0.892 -2.287", "O -1.276 -1.058 -1.364", "O -3.323 -1.292 -2.261", "O -0.558 0.823 1.822", "O -1.227 -1.865 1.170", "O 2.669 1.866 0.836", "H 3.611 2.098 0.833", "H -0.010 2.410 -0.924", "H 2.339 0.746 1.870", "H -1.423 -1.612 0.225", "H -1.399 1.735 -1.055", "H -0.278 1.529 2.425", "H 2.472 1.571 -0.079", "H -2.032 -1.728 1.697", "H -0.990 -0.516 3.811", "H -0.548 1.209 0.910"], "saddle 2": ["O 1.184 1.153 -2.720", "W 0.001 1.037 -1.469", "O -0.114 -1.060 -1.652", "O -0.682 2.815 -1.514", "O 0.912 0.982 0.003", "W 0.803 -1.337 1.947", "O -0.496 -2.108 0.743", "O 2.207 -1.648 0.972", "O 0.831 -2.456 3.253", "O 1.388 2.291 3.813", "C 0.943 1.319 3.240", "O 1.626 0.255 2.908", "C -0.542 1.200 2.809", "O -0.780 0.057 2.224", "O -1.351 2.085 3.001", "O -1.693 0.670 -2.971", "O 2.249 -2.069 -1.809", "O -1.843 0.600 -0.236", "H -1.253 3.118 -0.788", "H -1.419 -2.184 1.038", "H -1.647 0.284 0.678", "H -2.560 0.054 -0.597", "H 0.808 -1.458 -1.844", "H -1.913 1.429 -3.539", "H 2.437 -1.931 -0.855", "H -0.393 -1.503 -0.798", "H 2.881 -1.501 -2.278", "H -1.585 -0.096 -3.560"], "the products' complex": ["O 2.930 -2.345 -2.397", "W 2.445 -1.089 -1.339", "O 4.107 -0.881 -0.458", "O 1.558 -2.076 -0.023", "O 2.640 0.379 -2.546", "W -1.965 -0.791 0.891", "O -1.694 -1.629 -0.613", "O -3.193 -1.703 1.702", "O -0.315 -1.375 1.709", "O -0.897 2.984 -0.662", "C -1.422 1.975 -0.222", "O -0.819 0.976 0.341", "C -2.958 1.747 -0.294", "O -3.312 0.590 0.200", "O -3.720 2.568 -0.764", "O 0.418 -0.899 -2.052", "O 1.822 0.625 0.099", "O -2.074 0.576 2.755", "H 0.885 -1.772 0.651", "H -0.373 -1.187 -1.512", "H 4.178 -0.275 0.300", "H -1.333 1.184 2.918", "H -0.072 -1.088 2.604", "H 0.163 -0.134 -2.592", "H 0.846 0.787 0.201", "H 2.223 1.492 -0.073", "H -2.257 0.132 3.599", "H 2.188 1.229 -2.424"], "saddle 3": ["O 0.283 -0.082 -3.706", "W -0.690 -0.249 -2.282", "O -1.707 -1.662 -2.425", "O -1.717 1.283 -2.100", "O 0.405 -0.579 -0.799", "W -0.018 -1.885 1.106", "O 1.721 -2.505 0.779", "O -0.330 -2.700 2.570", "O -1.069 -2.909 -0.040", "O 0.631 2.027 2.160", "C 0.167 0.934 1.895", "O 0.833 -0.182 1.860", "C -1.322 0.714 1.526", "O -1.547 -0.521 1.183", "O -2.147 1.607 1.551", "O -3.847 1.414 -0.664", "O 2.773 -0.134 -0.699", "O 3.286 1.760 1.052", "H -2.590 1.310 -1.560", "H 1.523 -0.301 -0.809", "H 2.456 1.980 1.523", "H 3.590 2.597 0.667", "H -1.390 -2.622 -0.932", "H -4.369 0.597 -0.698", "H 3.173 0.092 -1.555", "H 2.978 0.621 -0.059", "H 2.376 -2.038 0.224", "H -3.451 1.432 0.234"], "intermediate 3": ["O 0.145 -0.920 -3.192", "W -0.942 -0.527 -1.910", "O -1.716 -2.039 -1.491", "O -2.269 0.348 -2.985", "O 0.338 -0.635 -0.361", "W 0.371 -1.676 1.665", "O 1.836 -2.581 0.907", "O 0.437 -2.361 3.227", "O -1.094 -2.601 1.001", "O 1.834 2.069 2.605", "C 1.167 1.082 2.372", "O 1.626 -0.090 2.034", "C -0.383 1.084 2.437", "O -0.876 -0.088 2.115", "O -1.032 2.064 2.731", "O -0.155 1.611 -1.781", "O 2.313 1.167 -0.848", "O -2.282 0.420 -0.260", "H -3.104 0.630 -2.577", "H 1.148 -0.076 -0.469", "H -1.994 0.172 0.644", "H -2.314 1.390 -0.265", "H -1.465 -2.474 0.079", "H 0.802 1.676 -1.528", "H 3.043 0.962 -1.453", "H 2.710 1.638 -0.098", "H 2.128 -2.368 0.003", "H -0.272 2.119 -2.601"], "saddle 4": ["O 1.499 2.658 1.443", "W 1.280 1.392 0.293", "O 2.109 1.936 -1.126", "O 1.114 -0.658 -0.748", "O -0.546 1.615 -0.217", "W -2.793 -0.315 -0.291", "O -3.136 0.907 0.889", "O -4.180 -1.330 -0.398", "O -1.577 -1.364 0.782", "O -2.825 1.506 -3.994", "C -2.583 0.837 -3.011", "O -3.215 0.906 -1.871", "C -1.447 -0.218 -2.969", "O -1.396 -0.819 -1.811", "O -0.707 -0.423 -3.910", "O 3.061 0.378 0.950", "O 2.545 -1.106 3.047", "O 0.390 0.072 1.851", "H 1.741 -0.757 -1.483", "H -1.235 -2.197 0.416", "H -0.329 -0.529 1.510", "H 0.220 -0.837 -1.129", "H 0.998 -0.465 2.411", "H 3.005 -0.220 1.757", "H 2.876 -0.831 3.918", "H 2.707 -2.062 2.990", "H -1.140 2.021 0.439", "H 3.561 -0.097 0.264"]}, "run_times": ["search by a learned potential (OrbMol-v2) plus a model of solvation (28 atoms): 692 s on 32 vCPUs (Intel Xeon).", "convergence of saddles, with the descents to their ends, by B3LYP-D4 in C-PCM water, in PySCF, 13 runs (28 atoms): 498 to 3,706 s each on 16 vCPUs (AMD EPYC, Intel Xeon).", "relaxation of the lowest candidates by B3LYP-D4 in C-PCM water, in PySCF, 11 runs (28 atoms): 73 to 1,196 s each on 16 vCPUs (AMD EPYC, Intel Xeon).", "search by a learned potential (OrbMol-v2) plus a model of solvation, 7 runs (11 to 28 atoms): 97 to 2,043 s each on 16 vCPUs (AMD EPYC).", "vibrations by B3LYP-D4 in C-PCM water, in PySCF, 13 runs (28 atoms): 878 to 1,874 s each on 32 vCPUs (AMD EPYC, Intel Xeon).", "def2-TZVPD single points in PySCF, in four functionals in SMD water, and in ωB97M-V also in C-PCM and a vacuum, 20 runs (28 atoms): 1,369 to 2,539 s each on 8 vCPUs (AMD EPYC, Intel Xeon).", "relaxed scan of a bond by B3LYP-D4 in C-PCM water, in PySCF (28 atoms): 6,738 s on 16 vCPUs (AMD EPYC).", "relaxation of the lowest candidates by B3LYP-D4 in C-PCM water, in PySCF (11 atoms): 675 s on 8 vCPUs (Intel Xeon).", "vibrations by B3LYP-D4 in C-PCM water, in PySCF, 4 runs (11 to 17 atoms): 130 to 169 s each on 16 vCPUs (AMD EPYC).", "relaxation of the lowest candidates by B3LYP-D4 in C-PCM water, in PySCF, 6 runs (7 to 17 atoms): 78 to 658 s each on 4 vCPUs (AMD EPYC, Intel Xeon).", "def2-TZVPD single points in PySCF, in four functionals in SMD water, and in ωB97M-V also in C-PCM and a vacuum, 6 runs (7 to 17 atoms): 79 to 736 s each on 4 vCPUs (AMD EPYC, Intel Xeon).", "search by a learned potential (OrbMol-v2) plus a model of solvation, 2 runs (7 to 8 atoms): 61 to 144 s each on 4 vCPUs (AMD EPYC).", "vibrations by B3LYP-D4 in C-PCM water, in PySCF, 2 runs (7 to 8 atoms): 67 to 72 s each on 4 vCPUs (AMD EPYC)."]}